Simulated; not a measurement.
{"formula": "Sr6Ge2ON", "space_group": "Fm-3m", "property": "Bader charges", "method": {"name": "r²SCAN+rVV10, with Bader's analysis of the density", "program": "our DFT code", "known_error": "In our tests on over 100 crystals, our DFT code's and VASP's mean charges of an element differed by 0.01 e in the median, and by about 0.3 e at most, in perchlorates, where our DFT code's match a calculation with all the electrons."}, "notes": ["A Bader charge is not an oxidation state: in a salt it's usually smaller, and in an alloy it also counts how the atoms share the space.", "Our own script averages the atoms' charges, and gives any maximum of the density on a bond between two like atoms of a non-metal or metalloid to those atoms.", "Electrons between the atoms, as in an electride, count as an atom's unless the density has a maximum there."], "values": {"mean_charges_e": {"Sr": 1.34, "Ge": -2.23, "O": -1.56, "N": -2.02}, "mean_basin_volumes_Å3": {"Sr": 20.4, "Ge": 51.5, "O": 16.5, "N": 19.1}}, "structure": {"cell": {"a": 10.14}, "sites": [["Sr", "24e", 0.2514, 0, 0], ["Ge", "8c", 0.25, 0.25, 0.25], ["O", "4a", 0, 0, 0], ["N", "4b", 0.5, 0.5, 0.5]], "relaxed_in": "r²SCAN+rVV10", "starting_structure": "a calculated one from the Alexandria database"}, "ground_state": {"method": "r²SCAN+rVV10", "program": "our DFT code", "energy_above_hull_meV_per_atom": 6, "magnetic_order": "none"}, "run_times": {"this_property": ["Our DFT code, r²SCAN+rVV10 single point with Bader charges (10 atoms, 7×7×7 k-mesh): 19 s on 4 vCPUs (AMD EPYC)."]}}